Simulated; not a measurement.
{"formula": "VNi2Cu", "space_group": "P4/mmm", "property": "orbital make-up of the electronic states", "method": {"name": "r²SCAN, with Löwdin's projections of the states", "program": "our DFT code", "known_error": "In our tests on 61 crystals, our DFT code and VASP agreed within 0.05 eV on a centre and 1 point on a share nine times in ten, but another choice of orbitals often changes a share by 10 to 60% of itself, and typically moves a centre by 0.1 eV, or by 0.3 for an early metal's d and 0.7 for a metal's p."}, "notes": ["Our DFT code projects the states on free atoms' orbitals, made orthogonal by Löwdin's method, and our own script averages over energy, so counts and shares are approximate.", "A shell's centre is the mean energy of the middle 80% of its filled states, over all its element's atoms, and its marks are the means around their 10% and 90% points. Its count includes its share of the bonds, so a formally empty shell has one too.", "Energies are from the Fermi level, and states are counted down to −12 eV, or −17 for V 3d. A shell may have gaps between its marks, so its centre is a mean and needn't be a level. Weight in a distant band can pull a mark far out, and the centre too.", "Densities of states are of both spins, and are converged to about 5%, except beside narrow peaks and in dips. Those at the Fermi level are averaged over about 0.1 eV, so beside a steep edge they take in its tail.", "The rest of the states lies in shells that aren't named, such as most elements' outer s, or in no orbital, as between the atoms. Most metals' empty p shells aren't projected on, so their neighbours' counts and shares take in part of that weight."], "caution": "The crystal's structure or ground state is in some doubt; see the notes after the results.", "values": {"filled_shells": {"V 3d": {"electrons_per_atom": 4.0, "centre_eV": -2.06, "lower_mark_eV": -4.1, "upper_mark_eV": -0.3}, "Ni 3d": {"electrons_per_atom": 8.8, "centre_eV": -2.03, "lower_mark_eV": -3.8, "upper_mark_eV": -0.7}, "Cu 3d": {"electrons_per_atom": 9.8, "centre_eV": -2.83, "lower_mark_eV": -4.3, "upper_mark_eV": -1.2}}, "states_at_the_fermi_level_per_eV_per_atom": 0.93, "mean_states_per_eV_per_atom_in_ranges_from_the_fermi_level": {"−1.5 to 0 eV": 1.7, "−0.3 to 0 eV": 1.12, "0 to 0.3 eV": 0.67, "0 to 1.5 eV": 0.65}, "shares_at_the_fermi_level_percent": {"Ni 3d": 43, "V 3d": 37, "Cu 3d": 7, "the rest": 14}, "states_at_the_fermi_level_per_eV_per_atom_of_its_element": {"V 3d": 1.36, "Ni 3d": 0.8, "Cu 3d": 0.24}}, "structure": {"cell": {"a": 2.538, "c": 6.993}, "sites": [["V", "1a", 0, 0, 0], ["Ni", "2h", 0.5, 0.5, 0.2515], ["Cu", "1b", 0, 0, 0.5]], "relaxed_in": "r²SCAN", "starting_structure": "a calculated one from the Alexandria database"}, "ground_state": {"method": "r²SCAN", "program": "our DFT code", "energy_above_hull_meV_per_atom": 90, "magnetic_order": "ferromagnetic", "kind_of_order_is_decided_in_this_method": false}, "notes_on_the_results": {"notes": ["Within 1.5 eV of the Fermi level the density of states, per eV and atom and averaged over about 0.1 eV, is highest (2.65) at the lower end of that range. Within 1.5 eV of the Fermi level it is lowest (0.50) at +1.30 eV.", "The remaining notes are on the crystal's structure and ground state.", "The magnetic order is undecided, since the lowest states are too close to rank with confidence. DFT often gives a metal weak moments that the real one lacks, so this one's may not be real."]}, "run_times": {"this_property": ["Our DFT code, r²SCAN single point with density of states (4 atoms, 980 k-points, 6,760-point k-mesh for the density of states, spin-polarised): 72 s on 4 vCPUs (AMD EPYC)."]}}